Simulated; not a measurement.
{"formula": "Na4V2O7", "space_group": "C2/m", "property": "band gap", "method": {"name": "HSE06, without phonons or spin–orbit coupling, but for the values that name the coupling", "program": "dft"}, "notes": ["Coordinates of k are in the reciprocal axes of the conventional cell."], "values": {"band_gap_eV": 4.91, "gap_type": "indirect", "valence_top_at": "Γ", "conduction_bottom_at": "zone-boundary point k = (1, 0, 0)", "least_direct_gap_eV": 5.01, "least_direct_gap_at": "Γ", "band_gap_with_spin_orbit_eV": 4.91}, "structure": {"cell": {"a": 9.749, "b": 5.753, "c": 6.543, "beta": 97.72}, "sites": [["Na", "2a", 0, 0, 0], ["Na", "2c", 0, 0, 0.5], ["Na", "4i", 0.3081, 0, 0.3139], ["V", "4i", 0.3567, 0, 0.7949], ["O", "2b", 0, 0.5, 0], ["O", "4i", 0.2003, 0, 0.8758], ["O", "8j", 0.1236, 0.2621, 0.3469]], "relaxed_in": "r²SCAN", "starting_structure": "a guess, made by putting other elements into another crystal's structure, and relaxing or resizing it with learned potentials"}, "ground_state": {"method": "r²SCAN", "program": "dft", "energy_above_hull_meV_per_atom": 35, "band_gap_eV": 3.71, "magnetic_order": "none"}, "notes_on_the_results": {"notes": ["Spin–orbit coupling doesn't change the gap in r²SCAN on this structure, and so is taken not to change HSE06's.", "The remaining notes are on the crystal's structure and ground state.", "The crystal lies 35 meV per atom above another structure of this formula, one from the Materials Project in space group C2/c."], "on_the_method": {"known_error": "In our tests on 35 oxides of early transition metals to which it gave over 4 eV, HSE06's gap was always wider than the measured one, mostly an edge of absorption, by 1.0 eV on average."}}, "run_times": {"this_property": ["HSE06 single point with band energies (13 atoms, 36 k-points, bands at 5 k-points): 19 s on 16 vCPUs (Intel Xeon).", "r²SCAN+SOC single point with band energies (13 atoms, 48 k-points, with a search for the band edges over many further k-points): 11 s on 16 vCPUs (Intel Xeon).", "Together these used 8.0 vCPU-minutes.", "Of these, the runs added for a study of the band edges with spin–orbit coupling (methods run: r²SCAN+SOC) used 2.9 vCPU-minutes.", "A calculation may also rest on runs that weren't added for it."]}}